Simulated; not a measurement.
{"formula": "CsRb2Bi2Cl9", "space_group": "P-3m1", "property": "band gap", "method": {"name": "HSE06, without phonons or spin–orbit coupling, but for the values that name the coupling", "program": "dft", "known_error": "In our tests on 56 compounds of Tl, Pb or Bi, HSE06 without spin–orbit coupling missed the measured gap by 0.5 eV on average, and was usually too wide."}, "notes": ["The change that spin–orbit coupling makes to the gap is from HSE06 made self-consistent with it.", "In our tests on 16 gaps under 4 eV, HSE06 with the coupling was 0.2 eV narrower than measured on average, and it can be 1 eV narrower in an ionic crystal."], "structure": {"cell": {"a": 7.484, "c": 9.303}, "sites": [["Cs", "1a", 0, 0, 0], ["Rb", "2d", "1/3", "2/3", 0.3477], ["Bi", "2d", "1/3", "2/3", 0.8065], ["Cl", "3e", 0.5, 0, 0], ["Cl", "6i", 0.166, 0.834, 0.6563]], "relaxed_in": "r²SCAN+rVV10", "starting_structure": "a calculated one, made by putting other elements into a structure from the Materials Project or the Crystallography Open Database and relaxing it with the learned potential PET-OMat"}, "values": {"band_gap_eV": 3.81, "gap_type": "direct", "valence_top_at": "Γ", "conduction_bottom_at": "Γ", "least_direct_gap_eV": 3.81, "band_gap_with_spin_orbit_eV": 2.67, "gap_type_with_spin_orbit": "indirect", "least_direct_gap_with_spin_orbit_eV": 2.83}, "ground_state": {"method": "r²SCAN+rVV10", "program": "dft", "energy_above_hull_meV_per_atom": 26, "band_gap_eV": 3.36, "band_gap_with_spin_orbit_eV": 2.26, "magnetic_order": "none"}, "notes_on_the_results": {"notes": ["The remaining notes are on the crystal's structure and ground state.", "The crystal's relaxation began in space group P321 with 14 atoms in the primitive cell, and ended within 0.03 Å of the higher symmetry of space group P-3m1."]}, "run_times": {"this_property": ["HSE06 single point with band energies (14 atoms, 18 k-points, bands at 3 k-points): 49 s on 16 vCPUs (Intel Xeon).", "HSE06 single point (14 atoms, 18 k-points): 8 s on 16 vCPUs (AMD EPYC).", "HSE06+SOC single point (14 atoms, 18 k-points): 83 s on 16 vCPUs (Intel Xeon).", "Together these used 37 vCPU-minutes."]}}